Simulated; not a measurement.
{"formula": "UBi", "space_group": "R-3m", "property": "relaxed structure and formation energy", "method": {"name": "r²SCAN+rVV10", "program": "dft", "known_error": "On compounds of Pa to Cm in our tests, with or without rVV10, it missed over 50 measured formation enthalpies by 0.07 to 0.08 eV per atom and 147 volumes by 2.2% on average."}, "notes": ["A learned potential took the relaxation's first steps, and DFT finished it. No distortion of lower symmetry was looked for, except any that an order of spins or orbitals brings, so the crystal may be unstable against one.", "The values with spin–orbit coupling rest on a further run, with no atom moved and the spins started along c. All the others leave it out. With Pa to Cm we haven't tested the coupling's effect on the formation energy, which can differ much between functionals.", "The hull is built from a list of measured and predicted phases of these elements, in the same method. Most of those were relaxed by a learned potential and then loosely by DFT, which in a few left the potential's cell as it was.", "In our tests the cohesive energies of Th to Cm missed by up to 1 eV per atom.", "Without spin–orbit coupling, which lowers free atoms of Tl, Pb, Bi and Po, the cohesive energy is too high.", "The states at the Fermi level are averaged over about 0.1 eV.", "The formation energy is relative to α-U and rhombohedral Bi.", "A partly filled 5f shell has several states in r²SCAN, and a calculation can end in one that is up to 0.1 eV per atom above the lowest, with another gap and another ranking of the magnetic orders. In our tests, r²SCAN's volumes for metals with moments on uranium ran from 4% too small to 7% too large. An order of the 5f electrons can distort a crystal far more here than it really does: in our tests it strained a cubic one by 3.5%.", "The moments on uranium are the spins alone, without the orbital moment, which opposes the spin and is usually as large or larger. The real moments on uranium, and their order, may be quite different, and in many such metals they vanish.", "Uranium has no stable isotope, so this crystal is radioactive.", "r²SCAN+rVV10 can give a metal moments that are too large, or that the real one lacks, and can choose the wrong order."], "caution": "Some of these results are doubtful; see the notes after them.", "structure": {"cell": {"a": 4.443, "c": 11.601}, "sites": [["U", "3a", 0, 0, 0], ["Bi", "3b", 0, 0, 0.5]], "relaxed_in": "r²SCAN+rVV10", "before_relaxation": {"source": "a measured one from the Crystallography Open Database", "space_group": "Fm-3m", "cell": {"a": 6.364}, "sites": [["U", "4a", 0, 0, 0], ["Bi", "4b", 0.5, 0.5, 0.5]]}}, "values": {"formation_energy_eV_per_atom": -0.361, "energy_above_hull_meV_per_atom": 0, "cohesive_energy_eV_per_atom": 4.64, "band_gap_eV": 0.0, "states_at_fermi_level_per_eV_per_atom": 0.19, "unenhanced_sommerfeld_coefficient_mJ_per_K2_per_mol_of_atoms": 0.46, "density_g_per_cm3": 11.23, "volume_Å3_per_atom": 33.05, "magnetic_order": "ferromagnetic", "kind_of_order_is_decided_in_this_method": false, "net_moment_μB_per_formula_unit": 2.94, "formation_energy_with_spin_orbit_eV_per_atom": -0.326, "band_gap_with_spin_orbit_eV": 0.0, "states_at_fermi_level_with_spin_orbit_per_eV_per_atom": 0.24, "dimensions_of_bonding": 3, "is_polar": false, "nearest_neighbours_Å": {"U–Bi": 3.21}, "neighbours": {"U": "6 Bi at 3.21 Å [octahedron]", "Bi": "6 U at 3.21 Å [octahedron]"}, "lowest_mixture_of_other_formulas": [{"formula": "U3Bi4", "space_group": "I-43d", "share_of_atoms": 0.875, "formation_energy_eV_per_atom": -0.304, "structure_is_from": "the Materials Project"}, {"formula": "U", "share_of_atoms": 0.125}], "energy_above_that_mixture_meV_per_atom": -95}, "measured": ["Measured at an unlisted temperature, in space group Fm-3m: a = 6.364 Å (Wyckoff, Crystal Structures, volume 1, 1963; COD 9008755). The relaxed volume is 2.6% larger. The relaxed crystal is less symmetric than the measured one: its cell's shape differs by strains of up to 4.3%.", "The measured ordered moment of its U atoms is 3 μB (quoted by Collins et al., Journal of Applied Physics, 1999). In U the orbital moment opposes the spin and is often the larger, so the measured moment can't be compared with a calculated spin, and any nearness of the two is chance. The order that was measured isn't listed here, so this moment says nothing for or against the calculated order.", "The measured Néel temperature is 285 K (quoted by Collins et al., Journal of Applied Physics, 1999).", "An ordered moment that is measured by neutrons includes the orbital part, and in an antiferromagnet is lowered by zero-point fluctuations of the spins, while a calculated one is the spin within a sphere.", "Measured on UBi (sodium chloride structure, Fm-3m): density 11.52 g/cm³.", "Measured on UBi (tetragonal): density 13.6 g/cm³.", "Measured on UBi (Fm-3m): formation enthalpy -73.6 kJ/mol (298 K).", "Measured on UBi (Fm-3m): formation enthalpy -117.2 kJ/mol (298.15 K, National Bureau of Standards selected thermochemical value).", "Measured on UBi (Fm-3m): volume 32.22 Å³/atom (diffraction)."], "notes_on_the_results": {"notes": ["The crystal's relaxation began in space group Fm-3m with 2 atoms in the primitive cell, and didn't keep that symmetry.", "Another structure of this formula, in space group R-3m too but with its atoms arranged differently, lies 17 meV per atom above the crystal.", "The magnetic order is undecided, since an order that lay near or below parallel spins in rougher runs has no final run on this structure.", "Its electrons could fill whole bands, but these overlap the next by at least 1.09 eV. DFT can miss strong correlation in the 5f bands of uranium, so the real states at the Fermi level may be quite different."]}, "run_times": {"relaxation_and_ground_state": ["r²SCAN+rVV10 single point, 9 runs: from 5 s (2 atoms, 10×10×10 k-mesh, light settings) to 65 s (2 atoms, 15×15×15 k-mesh, spin-polarised) on 4 vCPUs (AMD EPYC), summing to 3.2 min.", "r²SCAN+rVV10 single point (8 atoms, 432 k-points, spin-polarised, light settings): 22 s on 16 vCPUs (AMD EPYC).", "r²SCAN+rVV10 relaxation (2 atoms, 11×11×11 k-mesh, spin-polarised, 5 steps): 60 s on 4 vCPUs (AMD EPYC).", "r²SCAN+rVV10 relaxation, 4 runs (spin-polarised): from 25 s (2 atoms, 15×15×15 k-mesh, 4 steps) to 86 s (4 atoms, 1,728 k-points, 4 steps) on 16 vCPUs (AMD EPYC), summing to 3.8 min.", "r²SCAN+rVV10 single point with band energies (2 atoms, 15×15×15 k-mesh, bands at 360 k-points, spin-polarised): 25 s on 16 vCPUs (AMD EPYC).", "r²SCAN+rVV10 single point with density of states (2 atoms, 13×13×13 k-mesh, spin-polarised): 63 s on 4 vCPUs (AMD EPYC).", "r²SCAN+rVV10+SOC single point with density of states (2 atoms, 13×13×13 k-mesh): 64 s on 16 vCPUs (AMD EPYC).", "Together these used 1.9 vCPU-hours."]}}